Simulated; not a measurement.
{"formula": "CeGe2O6", "space_group": "C2/c", "property": "band gap", "method": {"name": "HSE06, without phonons or spin–orbit coupling, but for the values that name the coupling", "program": "dft", "known_error": "In our three tests on gaps that end in an empty f level, HSE06 without spin–orbit coupling lay 0 to 1.1 eV above the measured optical gap."}, "notes": ["HSE06's band edges were sought on its k-mesh, at points where the ground state's bands lie at or near their edges, and where its own levels pointed to a narrower gap. So a place that symmetry doesn't fix is usually taken from those bands, and is only rough.", "Coordinates of k are in the reciprocal axes of the conventional cell."], "structure": {"cell": {"a": 10.496, "b": 9.821, "c": 5.689, "beta": 108.33}, "sites": [["Ce", "4e", 0, 0.124, 0.25], ["Ge", "8f", 0.2007, 0.4235, 0.2384], ["O", "8f", 0.1229, 0.0579, 0.6447], ["O", "8f", 0.1339, 0.4859, 0.4639], ["O", "8f", 0.1501, 0.2544, 0.1993]], "relaxed_in": "r²SCAN", "starting_structure": "a calculated one from the Alexandria database"}, "values": {"band_gap_eV": 3.96, "gap_type": "indirect, but nearly direct", "valence_top_at": "near k = (0.54, 0.57, −0.22)", "conduction_bottom_at": "Γ", "least_direct_gap_eV": 3.98, "least_direct_gap_at": "near k = (0, 0.48, 0)", "band_gap_with_spin_orbit_eV": 3.87}, "ground_state": {"method": "r²SCAN", "program": "dft", "energy_above_hull_meV_per_atom": 112, "band_gap_eV": 2.31, "magnetic_order": "none"}, "notes_on_the_results": {"notes": ["The gap with spin–orbit coupling is HSE06's, less the 0.09 eV that the coupling takes from the gap in r²SCAN on this structure."]}, "run_times": {"this_property": ["HSE06 single point with band energies (18 atoms, 36 k-points, bands at 6 k-points): 2.0 min on 16 vCPUs (Intel Xeon).", "r²SCAN+SOC single point with band energies (18 atoms, 36 k-points, with a search for the band edges over many further k-points): 17 s on 16 vCPUs (Intel Xeon).", "Together these used 36 vCPU-minutes.", "Of these, the runs added for a study of the band edges with spin–orbit coupling (methods run: r²SCAN+SOC) used 4.5 vCPU-minutes.", "A calculation may also rest on runs that weren't added for it."]}}